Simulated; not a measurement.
{"material": "amorphous Ca₀.₇Sc₀.₃O₁.₁₅ on 4H-SiC", "family": "amorphous insulators on GaN and silicon carbide", "design": {"channel": "4H-SiC", "host": "Ca", "guest": "Sc", "share": 0.3, "nitrogen": 0}, "what": "one cell of amorphous Ca₀.₇Sc₀.₃O₁.₁₅", "formula": "Ca37Sc16O61", "method": "Quenched from the melt with the learned potential PET-MAD, which also gave the vibrations, and relaxed with its cell in r²SCAN (our DFT code). The gap with vibrations is from one snapshot, so its difference from the gap at rest is noisy. A gap is at Γ. It passes over one filled level for every 20 anions, and up to as many empty ones that are spread over fewer than ten atoms. Our DFT code is version 0.2.0, and VASP is version 6.6.1, in our patched build r10. PET-MAD gives forces in two ways, as the gradient of its energy and by a quicker direct prediction, which needn't agree with it. This cell was quenched with the gradient, and the glasses in the method's own check against measurements with the direct forces. The optical permittivity is from r²SCAN in VASP.", "check_against_measurements": {"summary": "Barriers for holes were compared with 18 photoemission values from three groups, mostly of simple oxides on GaN. A change of insulator within one group's values was 0.63 eV off, against 1.03 eV for predicting no change, but among the metal oxides alone it was hardly better than predicting no change. Barriers for electrons failed the same check (1.6 eV off, no better than no change), and oxynitrides, the interface's own dipole and the other properties are unchecked.", "properties": {"barrier for holes": {"bar": "missed, with an error in a change of 0.63 eV, where 0.5 was allowed and predicting no change gives 1.03", "least_change_taken_as_resolved": "0.65 eV"}}, "failed": {"barrier for electrons": "an error in a change of 1.63 eV, against a bar of 0.50 and 1.60 for predicting no change"}}, "known_limit": "Against 12 measured cases on GaN and SiC, ten of this method's conduction edges were within about 0.8 eV, as often high as low. MgO's was about 3 eV too low, and that of an oxide of Al and Ti 1.5 eV too high. So a change in the barrier for electrons between insulators was no better than predicting none.", "caveats": ["By our own rule, a cell is partly crystallised if its cations' strongest Bragg peak is over half a perfect crystal's. Glassy ones have 0.15 to 0.4 of it, and some lie between.", "The hybrid's gaps of these glasses can miss those of real films by about 2 eV either way. Silica's is 9.9 eV against a measured 8.9 (Afanas'ev and Stesmans, 2000), and MgO's barriers on GaN are 2.3 eV for holes and 0.1 for electrons, against a measured 1.2 and 2.8 (Supardan and colleagues, 2019)."], "quench_ps": 14.4, "partly_crystallised": false, "density_g_cm3": 3.099, "optical_permittivity_zz": 3.471, "gap_ev": {"r2scan": 3.682, "hse06": 4.64, "dielectric_dependent_pbe0": 5.702, "dielectric_dependent_pbe0_with_vibrations": 5.43}, "cations": {"Ca": {"anions_around": 5.27, "median_bond_angstrom": 2.351}, "Sc": {"anions_around": 5.188, "median_bond_angstrom": 2.084}}, "largest_force_left_ev_angstrom": 0.063, "structure_from_learned_potential": {"lattice_angstrom": [[11.961, 0.0, 0.0], [0.0, 11.961, 0.0], [0.0, 0.0, 11.961]], "sites_fractional": [["Sc", 0.5475, 0.7798, 0.4865], ["Ca", 0.9139, 0.3336, 0.7921], ["Ca", 0.4179, 0.4907, 0.0634], ["Ca", 0.2742, 0.0111, 0.9881], ["Ca", 0.6824, 0.6145, 0.9617], ["O", 0.3844, 0.7558, 0.4373], ["O", 0.0443, 0.337, 0.4735], ["O", 0.2774, 0.2372, 0.7189], ["Ca", 0.9746, 0.243, 0.3054], ["Sc", 0.6379, 0.3817, 0.8875], ["O", 0.3643, 0.9373, 0.8441], ["O", 0.9877, 0.1726, 0.6965], ["Ca", 0.5477, 0.25, 0.1096], ["O", 0.5216, 0.6507, 0.5893], ["O", 0.6143, 0.0701, 0.0561], ["O", 0.9329, 0.6294, 0.3026], ["O", 0.6027, 0.402, 0.3008], ["O", 0.5966, 0.7681, 0.0103], ["O", 0.1101, 0.9912, 0.8948], ["Ca", 0.3359, 0.6412, 0.2986], ["O", 0.2822, 0.9761, 0.3679], ["Ca", 0.7605, 0.7991, 0.7024], ["Ca", 0.3463, 0.3278, 0.8701], ["Ca", 0.6561, 0.2786, 0.6409], ["Sc", 0.007, 0.8586, 0.9056], ["Sc", 0.999, 0.4881, 0.2173], ["Sc", 0.7565, 0.531, 0.706], ["O", 0.7183, 0.6271, 0.1507], ["Sc", 0.0782, 0.6882, 0.371], ["Ca", 0.8171, 0.7114, 0.4425], ["O", 0.9935, 0.0995, 0.4308], ["Ca", 0.9017, 0.2262, 0.5487], ["Ca", 0.404, 0.1031, 0.4352], ["O", 0.7374, 0.2466, 0.8329], ["O", 0.6817, 0.3863, 0.0618], ["O", 0.8577, 0.3902, 0.2451], ["O", 0.5412, 0.1351, 0.6848], ["Ca", 0.0425, 0.0934, 0.0466], ["O", 0.1805, 0.7869, 0.2746], ["Ca", 0.6015, 0.1224, 0.8646], ["O", 0.8004, 0.4853, 0.8625], ["Ca", 0.1294, 0.1699, 0.8176], ["O", 0.3794, 0.4885, 0.4142], ["Ca", 0.0357, 0.763, 0.6377], ["Ca", 0.2568, 0.2121, 0.1962], ["O", 0.4834, 0.9437, 0.5403], ["O", 0.5077, 0.1559, 0.2817], ["O", 0.4715, 0.8871, 0.2153], ["O", 0.2713, 0.8319, 0.0587], ["Ca", 0.1871, 0.4222, 0.3828], ["Ca", 0.567, 0.5164, 0.4627], ["O", 0.2305, 0.7985, 0.6253], ["O", 0.1954, 0.0333, 0.1664], ["O", 0.2986, 0.2609, 0.4082], ["O", 0.7345, 0.1251, 0.5354], ["O", 0.6278, 0.6861, 0.3706], ["Ca", 0.0848, 0.9579, 0.3365], ["Sc", 0.262, 0.8169, 0.7876], ["O", 0.135, 0.5943, 0.499], ["Sc", 0.5022, 0.5825, 0.754], ["O", 0.151, 0.567, 0.2531], ["O", 0.7058, 0.8802, 0.1681], ["O", 0.8237, 0.3891, 0.6206], ["O", 0.3661, 0.6915, 0.8072], ["O", 0.1166, 0.7339, 0.8324], ["Sc", 0.6307, 0.0115, 0.6129], ["Sc", 0.3129, 0.8947, 0.5107], ["O", 0.2612, 0.479, 0.9623], ["Ca", 0.149, 0.6985, 0.0982], ["Ca", 0.9951, 0.4867, 0.5823], ["Ca", 0.8731, 0.0547, 0.7994], ["O", 0.5286, 0.519, 0.9143], ["O", 0.7277, 0.0687, 0.2926], ["O", 0.2665, 0.0424, 0.5753], ["Sc", 0.4392, 0.3438, 0.3387], ["O", 0.925, 0.8664, 0.7622], ["O", 0.9834, 0.4833, 0.0571], ["Ca", 0.9658, 0.5845, 0.9013], ["Ca", 0.3729, 0.0712, 0.7148], ["Ca", 0.694, 0.9122, 0.972], ["Ca", 0.1289, 0.3647, 0.023], ["O", 0.7076, 0.8642, 0.5301], ["O", 0.3608, 0.4892, 0.6976], ["O", 0.5306, 0.3064, 0.4905], ["Sc", 0.5895, 0.7437, 0.1831], ["O", 0.9235, 0.9223, 0.2499], ["O", 0.5133, 0.2752, 0.9257], ["O", 0.8798, 0.9735, 0.9889], ["O", 0.8588, 0.6413, 0.6151], ["O", 0.9077, 0.1616, 0.1522], ["O", 0.4452, 0.6506, 0.1511], ["Ca", 0.3734, 0.3401, 0.5927], ["Ca", 0.8623, 0.3124, 0.0511], ["Ca", 0.4212, 0.7583, 0.979], ["Ca", 0.8643, 0.7568, 0.1699], ["O", 0.2375, 0.2051, 0.987], ["O", 0.9902, 0.8099, 0.4571], ["O", 0.9769, 0.7375, 0.0225], ["O", 0.1072, 0.3369, 0.2165], ["O", 0.3931, 0.3435, 0.1785], ["O", 0.0439, 0.4798, 0.7661], ["O", 0.6945, 0.973, 0.7707], ["Ca", 0.1438, 0.1745, 0.539], ["Ca", 0.3207, 0.6291, 0.5652], ["O", 0.6077, 0.4433, 0.7147], ["Sc", 0.8276, 0.0176, 0.1619], ["Ca", 0.8385, 0.9827, 0.426], ["Sc", 0.5866, 0.009, 0.2108], ["Ca", 0.2165, 0.5574, 0.8032], ["Ca", 0.6629, 0.2225, 0.3743], ["Sc", 0.7162, 0.47, 0.2037], ["Sc", 0.2975, 0.8998, 0.2177], ["O", 0.6667, 0.6601, 0.7774], ["O", 0.9989, 0.2464, 0.9371]]}, "structure_after_r2scan": {"lattice_angstrom": [[11.827, -0.068, 0.08], [-0.068, 11.939, -0.053], [0.08, -0.053, 12.062]], "sites_fractional": [["Sc", 0.5487, 0.7816, 0.4868], ["Ca", 0.9143, 0.3333, 0.7927], ["Ca", 0.4153, 0.4882, 0.0653], ["Ca", 0.2804, 0.0114, 0.9867], ["Ca", 0.6821, 0.6158, 0.962], ["O", 0.3845, 0.7541, 0.4399], ["O", 0.0424, 0.337, 0.4734], ["O", 0.2769, 0.2397, 0.7163], ["Ca", 0.9722, 0.2405, 0.3066], ["Sc", 0.6391, 0.3824, 0.8877], ["O", 0.3675, 0.9436, 0.8391], ["O", 0.9885, 0.1719, 0.6966], ["Ca", 0.5451, 0.2506, 0.1067], ["O", 0.5257, 0.6509, 0.5892], ["O", 0.6086, 0.0711, 0.0539], ["O", 0.9306, 0.6264, 0.3036], ["O", 0.6028, 0.406, 0.3007], ["O", 0.5954, 0.769, 0.0115], ["O", 0.116, 0.9869, 0.8926], ["Ca", 0.3348, 0.6403, 0.302], ["O", 0.284, 0.9729, 0.366], ["Ca", 0.7593, 0.801, 0.7025], ["Ca", 0.3475, 0.335, 0.8628], ["Ca", 0.6537, 0.2803, 0.6391], ["Sc", 0.0074, 0.8562, 0.9073], ["Sc", 0.9982, 0.4842, 0.2179], ["Sc", 0.758, 0.5314, 0.7077], ["O", 0.7163, 0.6281, 0.1488], ["Sc", 0.0781, 0.6856, 0.3704], ["Ca", 0.8192, 0.7129, 0.4446], ["O", 0.9929, 0.0987, 0.4312], ["Ca", 0.9011, 0.2252, 0.5515], ["Ca", 0.4038, 0.1037, 0.4329], ["O", 0.7367, 0.247, 0.8356], ["O", 0.6806, 0.3871, 0.0612], ["O", 0.8544, 0.3843, 0.2461], ["O", 0.542, 0.1362, 0.6862], ["Ca", 0.0488, 0.093, 0.0445], ["O", 0.181, 0.7845, 0.2722], ["Ca", 0.5961, 0.1224, 0.8638], ["O", 0.7998, 0.4869, 0.8629], ["Ca", 0.1311, 0.1671, 0.8166], ["O", 0.3792, 0.488, 0.4168], ["Ca", 0.036, 0.7647, 0.6387], ["Ca", 0.256, 0.2108, 0.1987], ["O", 0.483, 0.9456, 0.5396], ["O", 0.5074, 0.1592, 0.2791], ["O", 0.4735, 0.8872, 0.2176], ["O", 0.2737, 0.8313, 0.0556], ["Ca", 0.1863, 0.4214, 0.3814], ["Ca", 0.5678, 0.5206, 0.4576], ["O", 0.2317, 0.8008, 0.6285], ["O", 0.1983, 0.0318, 0.1651], ["O", 0.2962, 0.2598, 0.4071], ["O", 0.7325, 0.1273, 0.5321], ["O", 0.6285, 0.6907, 0.3686], ["Ca", 0.0847, 0.9552, 0.3394], ["Sc", 0.2619, 0.8207, 0.7894], ["O", 0.137, 0.5936, 0.4965], ["Sc", 0.5032, 0.5837, 0.7541], ["O", 0.1508, 0.5645, 0.2534], ["O", 0.7059, 0.883, 0.1655], ["O", 0.8248, 0.3881, 0.6242], ["O", 0.3661, 0.6938, 0.804], ["O", 0.1163, 0.7328, 0.833], ["Sc", 0.6308, 0.0129, 0.6141], ["Sc", 0.3124, 0.8946, 0.5097], ["O", 0.2582, 0.4831, 0.9633], ["Ca", 0.1509, 0.6956, 0.099], ["Ca", 0.9956, 0.4871, 0.5829], ["Ca", 0.8751, 0.0552, 0.8051], ["O", 0.5248, 0.5227, 0.9155], ["O", 0.7286, 0.0714, 0.2902], ["O", 0.2645, 0.0444, 0.5706], ["Sc", 0.4398, 0.3428, 0.3386], ["O", 0.9247, 0.8653, 0.7659], ["O", 0.9809, 0.4785, 0.0592], ["Ca", 0.9672, 0.5817, 0.9054], ["Ca", 0.3707, 0.0736, 0.7093], ["Ca", 0.6932, 0.9142, 0.9723], ["Ca", 0.1292, 0.3616, 0.0246], ["O", 0.7089, 0.8657, 0.532], ["O", 0.3604, 0.4887, 0.7], ["O", 0.5308, 0.3055, 0.4886], ["Sc", 0.5867, 0.7463, 0.1821], ["O", 0.922, 0.9174, 0.2552], ["O", 0.5097, 0.2777, 0.9261], ["O", 0.8835, 0.9714, 0.991], ["O", 0.8601, 0.6419, 0.6142], ["O", 0.9141, 0.1582, 0.1523], ["O", 0.441, 0.6501, 0.1517], ["Ca", 0.371, 0.344, 0.5885], ["Ca", 0.8609, 0.3055, 0.053], ["Ca", 0.4203, 0.7465, 0.9785], ["Ca", 0.8636, 0.7532, 0.1717], ["O", 0.2362, 0.2045, 0.9862], ["O", 0.9951, 0.8087, 0.4586], ["O", 0.9778, 0.7352, 0.0248], ["O", 0.1061, 0.3351, 0.2169], ["O", 0.3914, 0.3442, 0.1807], ["O", 0.0435, 0.481, 0.7649], ["O", 0.696, 0.9759, 0.7709], ["Ca", 0.1414, 0.1755, 0.5394], ["Ca", 0.3216, 0.6306, 0.5684], ["O", 0.6072, 0.4426, 0.7187], ["Sc", 0.8327, 0.0128, 0.1637], ["Ca", 0.8338, 0.9857, 0.4246], ["Sc", 0.5869, 0.0121, 0.2088], ["Ca", 0.2158, 0.5599, 0.8043], ["Ca", 0.6655, 0.2274, 0.3708], ["Sc", 0.7174, 0.4713, 0.2016], ["Sc", 0.2982, 0.8988, 0.2151], ["O", 0.6679, 0.6608, 0.7794], ["O", 0.9975, 0.2431, 0.9348]]}, "run_times": ["r²SCAN and HSE06 on the channel's crystal in our DFT code (8 atoms): 8 s on 16 vCPUs (Intel Xeon).", "melt and quench of the insulator on the channel with PET-MAD, 10 runs (281 atoms): 759 to 2,661 s each on 16 vCPUs (AMD EPYC, Intel Xeon).", "r²SCAN relaxation of the stack in our DFT code, 10 runs (377 atoms): 207 to 1,723 s each on 16 vCPUs (AMD EPYC, Intel Xeon).", "melt, quench and vibrations of the glass with PET-MAD, on its energy's gradient, 6 runs (114 atoms): 3,445 to 3,578 s each on 4 vCPUs (AMD EPYC).", "r²SCAN relaxation of the glass in our DFT code, 6 runs (114 atoms): 87 to 284 s each on 16 vCPUs (AMD EPYC).", "levels of the glass in our DFT code, once with HSE06 and twice with dielectric-dependent PBE0, 6 runs (114 atoms): 298 to 700 s each on 16 vCPUs (AMD EPYC, Intel Xeon)."]}